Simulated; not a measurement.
{"formula": "Ti4Co3Zn", "space_group": "Pmmm", "property": "relaxed structure and formation energy", "method": {"name": "r²SCAN", "program": "dft", "known_error": "On magnetic metals in our tests, it missed measured formation enthalpies by 0.08 eV per atom and volumes by 2% on average. Its competing phases and elements may have used any of our builds. Put on one zero, their energies agreed within 0.13 meV per atom in nine of ten, but about one magnetic run in fifty ended in another state."}, "notes": ["A learned potential took the relaxation's first steps, and DFT finished it. No distortion of lower symmetry was looked for, except any that an order of spins or orbitals brings, so the crystal may be unstable against one.", "The hull is built from a list of measured and predicted phases of these elements, in the same method. Most of those were relaxed by a learned potential and then loosely by DFT, which in a few left the potential's cell as it was.", "In our tests the cohesive energies of 22 transition metals missed by 0.4 eV per atom on average, and a compound carries its elements' errors in proportion.", "The states at the Fermi level are averaged over about 0.1 eV.", "A label such as Ti1 counts that element's sites, in the structure's order.", "The formation energy is relative to ω-Ti (lower in r²SCAN than its usual form), ferromagnetic fcc Co (lower in r²SCAN than its usual form) and hcp Zn.", "Our list of phases has no other structure of this formula, so none was compared.", "r²SCAN puts the magnetic metals Cr, Fe and Co too low in energy beside many of their compounds, so one that has been made can seem unstable, most of all where that element is among its competing phases. In our tests, the formation energies of CoSb, Co₂P, Zr₂Co, HfCo₂, FeGe, FeSi and Cr₃Si lay about 0.1 to 0.2 eV per atom above measured ones, but those of Pt's alloys with Cr or Fe (CrPt₃, FePt, FePt₃ and Fe₃Pt) lay about as far below.", "r²SCAN can give a metal moments that are too large, or that the real one lacks, and can choose the wrong order."], "caution": "Some of these results are doubtful; see the notes after them.", "structure": {"cell": {"a": 3.024, "b": 4.293, "c": 8.527}, "sites": [["Ti", "1a", 0, 0, 0], ["Ti", "1c", 0, 0, 0.5], ["Ti", "2r", 0, 0.5, 0.2413], ["Co", "1f", 0.5, 0.5, 0], ["Co", "2s", 0.5, 0, 0.2512], ["Zn", "1h", 0.5, 0.5, 0.5]], "relaxed_in": "r²SCAN", "before_relaxation": {"source": "a calculated one from the Alexandria database", "space_group": "Pmmm", "cell": {"a": 3.028, "b": 4.292, "c": 8.478}, "sites": [["Ti", "1a", 0, 0, 0], ["Ti", "1c", 0, 0, 0.5], ["Ti", "2r", 0, 0.5, 0.2379], ["Co", "1f", 0.5, 0.5, 0], ["Co", "2s", 0.5, 0, 0.251], ["Zn", "1h", 0.5, 0.5, 0.5]]}}, "values": {"formation_energy_eV_per_atom": -0.335, "energy_above_hull_meV_per_atom": 37, "cohesive_energy_eV_per_atom": 4.63, "band_gap_eV": 0.0, "states_at_fermi_level_per_eV_per_atom": 0.6, "unenhanced_sommerfeld_coefficient_mJ_per_K2_per_mol_of_atoms": 1.42, "density_g_per_cm3": 6.51, "volume_Å3_per_atom": 13.83, "magnetic_order": "ferromagnetic", "kind_of_order_is_decided_in_this_method": false, "net_moment_μB_per_formula_unit": 2.68, "dimensions_of_bonding": 3, "is_polar": false, "nearest_neighbours_Å": {"Ti–Co": 2.55, "Ti–Zn": 2.63}, "neighbours": {"Ti1": "8 Co (4 at 2.62 and 4 at 2.63 Å) and 6 Ti (4 at 2.97 and 2 at 3.02 Å)", "Ti2": "4 Co at 2.61 Å, 4 Zn at 2.63 Å and 6 Ti (2 at 3.02 and 4 at 3.08 Å)", "Ti3": "6 Co (2 at 2.55 and 4 at 2.63 Å), 2 Zn at 2.67 Å and 6 Ti (2 at 2.97, 2 at 3.02 and 2 at 3.08 Å)", "Co1": "8 Ti (4 at 2.55 and 4 at 2.63 Å) and 6 Co (2 at 3.02 and 4 at 3.03 Å)", "Co2": "8 Ti (2 at 2.61, 2 at 2.62 and 4 at 2.63 Å), 2 Zn at 3.02 Å and 4 Co (2 at 3.02 and 2 at 3.03 Å)", "Zn": "8 Ti (4 at 2.63 and 4 at 2.67 Å), 4 Co at 3.02 Å and 2 Zn at 3.02 Å"}, "lowest_mixture_of_other_formulas": [{"formula": "TiCo", "space_group": "Pm-3m", "share_of_atoms": 0.75, "formation_energy_eV_per_atom": -0.408, "structure_is_from": "the Materials Project"}, {"formula": "TiZn", "space_group": "P4/mmm", "share_of_atoms": 0.25, "formation_energy_eV_per_atom": -0.263, "structure_is_by_analogy": true}], "energy_above_that_mixture_meV_per_atom": 37}, "notes_on_the_results": {"notes": ["The magnetic order is undecided, since the lowest states are too close to rank with confidence."]}, "run_times": {"relaxation_and_ground_state": ["The learned potential PET-OMat, first guess at the structure, which DFT may not use (8 atoms): 9 s on 4 vCPUs (AMD EPYC).", "r²SCAN single point, 9 runs (8 atoms): from 12 s (420 k-points, light settings) to 30 s (420 k-points, spin-polarised, light settings) on 4 vCPUs (AMD EPYC), summing to 3.1 min.", "r²SCAN single point, 18 runs (spin-polarised): from 12 s (8 atoms, 800 k-points) to 48 s (16 atoms, 384 k-points) on 16 vCPUs (AMD EPYC), summing to 6.0 min.", "r²SCAN relaxation, 3 runs (spin-polarised): from 16 s (8 atoms, 324 k-points, 5 steps) to 56 s (16 atoms, 189 k-points, 6 steps) on 16 vCPUs (AMD EPYC), summing to 1.9 min.", "r²SCAN single point with band energies (8 atoms, 768 k-points, bands at 345 k-points, spin-polarised): 23 s on 16 vCPUs (AMD EPYC).", "Together these used 2.4 vCPU-hours."]}}